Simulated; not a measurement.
{"formula": "Rb2TeBr6", "space_group": "Fm-3m", "property": "relaxed structure and ground state", "method": {"name": "r²SCANh", "program": "dft", "in_general": "The crystal is relaxed with density functional theory in a plane-wave PAW code, using r²SCANh, a hybrid of r²SCAN with a tenth of exact exchange, with spin. DFT starts from a learned potential's guess (PET-MAD or PET-OMat) where that lies near the starting structure, and from the starting structure too where the guess goes far. A few collinear magnetic orders are tried wherever a moment survives, and the relaxation keeps the starting symmetry unless such an order lowers it. All this is at 0 K, for perfectly ordered crystals, without zero-point energy, spin–orbit coupling, a Hubbard U or long-range dispersion forces. Here r²SCAN relaxes each crystal first and searches its magnetic orders. r²SCANh then relaxes it again on a coarser k-mesh, and its energy is corrected to the usual mesh by the change that r²SCAN shows between the two. That leaves an error of about 2 meV per atom in an insulator, and up to 20 in a metal. Where both functionals give a crystal no moments and a gap of over 0.15 eV, and r²SCAN shows that the coarser mesh displaces its structure, that is corrected in the same way."}, "values": {"volume_Å3_per_atom": 35.56, "density_g_per_cm3": 4.04, "formation_energy_eV_per_atom": -1.195, "band_gap_eV": 2.61, "least_direct_gap_eV": 2.89, "magnetic_order": "none"}, "structure": {"cell": {"a": 10.858}, "sites": [["Rb", "8c", 0.25, 0.25, 0.25], ["Te", "4a", 0, 0, 0], ["Br", "24e", 0.2491, 0, 0]], "relaxed_in": "r²SCANh", "starting_structure": "a calculated one from the Materials Project", "before_relaxation": {"space_group": "Fm-3m", "cell": {"a": 11.128}, "sites": [["Rb", "8c", 0.25, 0.25, 0.25], ["Te", "4a", 0, 0, 0], ["Br", "24e", 0.2457, 0, 0]]}}, "notes_on_the_results": {"notes": ["Relaxed Rb₂TeBr₆: space group Fm-3m, 9 atoms in the primitive cell, 35.56 Å³ per atom, 4.04 g/cm³", "Neighbours: Rb has 12 Br at 3.84 Å [RbBr₁₂ cuboctahedron]. Te has 6 Br at 2.71 Å [TeBr₆ octahedron]. Br has 1 Te at 2.71 Å and 4 Rb at 3.84 Å.", "Formation energy: −1.195 eV per atom, from bcc Rb (space group Im-3m), trigonal Te (space group P3_121) and solid Br₂ (space group Cmce).", "Magnetism: no moments.", "r²SCAN had relaxed the crystal to 35.71 Å³ per atom.", "Band gap (r²SCANh): 2.61 eV, indirect, from W to L. The least direct gap is 2.89 eV, at L. On this structure r²SCAN's gap is 2.16 eV, and its least direct gap is 2.43 eV."]}, "run_times": {"this_calculation": ["The learned potential PET-MAD, first guess at the structure, which DFT may not use (9 atoms): 13 s on 4 vCPUs (AMD EPYC).", "r²SCAN single point, 3 runs (9 atoms): from 4 s (16 k-points) to 5 s (5×5×5 k-mesh) on 4 vCPUs (AMD EPYC), summing to 14 s.", "r²SCAN relaxation, 2 runs (9 atoms): 5 s (5×5×5 k-mesh, 2 steps) and 7 s (3×3×3 k-mesh, 5 steps) on 4 vCPUs (AMD EPYC).", "r²SCANh relaxation (9 atoms, 16 k-points, 4 steps): 16 s on 16 vCPUs (AMD EPYC).", "r²SCAN single point with band energies, 2 runs (9 atoms, 3×3×3 k-mesh): 6 s (bands at 13 k-points) and 12 s (bands at 22 k-points) on 4 vCPUs (Intel Xeon).", "r²SCANh single point with band energies (9 atoms, 3×3×3 k-mesh, bands at 2 k-points): 16 s on 16 vCPUs (AMD EPYC).", "Together these used 12 vCPU-minutes."]}}